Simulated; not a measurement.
{"formula": "CoNi2B", "space_group": "Cmcm", "property": "relaxed structure and formation energy", "method": {"name": "r²SCAN", "program": "dft", "known_error": "On magnetic metals in our tests, it missed measured formation enthalpies by 0.08 eV per atom and volumes by 2% on average. Its competing phases and elements may have used any of our builds. Put on one zero, their energies agreed within 0.13 meV per atom in nine of ten, but about one magnetic run in fifty ended in another state."}, "notes": ["A learned potential took the relaxation's first steps, and DFT finished it. No distortion of lower symmetry was looked for, except any that an order of spins or orbitals brings, so the crystal may be unstable against one.", "The hull is built from a list of measured and predicted phases of these elements, in the same method. Most of those were relaxed by a learned potential and then loosely by DFT, which in a few left the potential's cell as it was.", "In our tests the cohesive energies of 22 transition metals missed by 0.4 eV per atom on average, and a compound carries its elements' errors in proportion.", "The states at the Fermi level are averaged over about 0.1 eV.", "Our list of phases has no other structure of this formula, so none was compared.", "r²SCAN puts the magnetic metals Cr, Fe and Co too low in energy beside many of their compounds, so one that has been made can seem unstable, most of all where that element is among its competing phases. In our tests, the formation energies of CoSb, Co₂P, Zr₂Co, HfCo₂, FeGe, FeSi and Cr₃Si lay about 0.1 to 0.2 eV per atom above measured ones, but those of Pt's alloys with Cr or Fe (CrPt₃, FePt, FePt₃ and Fe₃Pt) lay about as far below.", "r²SCAN can give a metal moments that are too large, or that the real one lacks, and can choose the wrong order."], "values": {"formation_energy_eV_per_atom": -0.145, "energy_above_hull_meV_per_atom": 71, "cohesive_energy_eV_per_atom": 5.2, "band_gap_eV": 0.0, "states_at_fermi_level_per_eV_per_atom": 0.68, "unenhanced_sommerfeld_coefficient_mJ_per_K2_per_mol_of_atoms": 1.6, "density_g_per_cm3": 8.4, "volume_Å3_per_atom": 9.25, "magnetic_order": "ferromagnetic", "kind_of_order_is_decided_in_this_method": true, "net_moment_μB_per_formula_unit": 2.05, "dimensions_of_bonding": 3, "is_polar": false, "nearest_neighbours_Å": {"Ni–B": 2.02, "Co–B": 2.07}, "neighbours": {"Co": "3 B (2 at 2.07 and 1 at 2.52 Å, the nearest two 85° apart), 10 Ni (4 at 2.53, 4 at 2.54 and 2 at 2.64 Å) and 2 Co at 2.79 Å", "Ni": "3 B (2 at 2.02 and 1 at 2.28 Å, the nearest two 87° apart), 4 Ni (1 at 2.41, 2 at 2.42 and 1 at 2.44 Å) and 5 Co (2 at 2.53, 2 at 2.54 and 1 at 2.64 Å)", "B": "6 Ni (4 at 2.02 and 2 at 2.28 Å) and 3 Co (2 at 2.07 and 1 at 2.52 Å)"}, "lowest_mixture_of_other_formulas": [{"formula": "Ni2B", "space_group": "I4/mcm", "share_of_atoms": 0.75, "formation_energy_eV_per_atom": -0.288, "structure_is_from": "the Materials Project"}, {"formula": "Co", "share_of_atoms": 0.25}], "energy_above_that_mixture_meV_per_atom": 71}, "structure": {"cell": {"a": 2.788, "b": 8.111, "c": 6.545}, "sites": [["Co", "4c", 0, 0.0726, 0.25], ["Ni", "8f", 0, 0.3608, 0.0638], ["B", "4c", 0, 0.7616, 0.25]], "relaxed_in": "r²SCAN", "before_relaxation": {"source": "a calculated one from the Alexandria database", "space_group": "Cmcm", "cell": {"a": 2.76, "b": 8.194, "c": 6.676}, "sites": [["Co", "4c", 0, 0.0746, 0.25], ["Ni", "8f", 0, 0.3619, 0.0646], ["B", "4c", 0, 0.7592, 0.25]]}}, "notes_on_the_results": {"notes": ["The formation energy is relative to ferromagnetic fcc Co (lower in r²SCAN than its usual form), ferromagnetic fcc Ni and α-rhombohedral B."]}, "run_times": {"relaxation_and_ground_state": ["The learned potential PET-OMat, first guess at the structure, which DFT may not use (8 atoms): 9 s on 4 vCPUs (Intel Xeon).", "r²SCAN single point, 8 runs: from 10 s (16 atoms, 72 k-points, spin-polarised) to 48 s (8 atoms, 432 k-points, spin-polarised, light settings) on 4 vCPUs, summing to 2.9 min.", "r²SCAN single point, 13 runs (spin-polarised): from 9 s (8 atoms, 1,176 k-points) to 1.9 min (32 atoms, 144 k-points, light settings) on 16 vCPUs, summing to 6.2 min.", "r²SCAN relaxation, 4 runs (spin-polarised): from 13 s (8 atoms, 576 k-points, 6 steps) to 63 s (16 atoms, 280 k-points, 7 steps) on 16 vCPUs, summing to 2.0 min.", "r²SCAN single point with band energies (8 atoms, 1,200 k-points, bands at 468 k-points, spin-polarised): 43 s on 16 vCPUs (Intel Xeon).", "Together these used 2.6 vCPU-hours."]}}